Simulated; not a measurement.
{"film": "amorphous InGaZnO₄ of low density (5.24 g/cm³)", "defect": "one added H", "series": "Added H atoms in amorphous InGaZnO₄ of low density (5.24 g/cm³), from site to site", "method": "Plane-wave PAW DFT in our DFT code, at the one k-point (¼, ¼, ¼) and at the film's own fixed lattice. r²SCAN found the structures, with the middle of a smooth cutoff at 330 eV in the searches and then at 540 eV. HSE06, DD-PBE0 and HISS are single points at those structures, at 510 eV. DD-PBE0 has 1/ε∞ = 0.307 of exact exchange, by the film's calculated ε∞, and HISS is a double range-separated hybrid. An even number of electrons was relaxed without spin, and then tested for a lower magnetic state in r²SCAN, but in the hybrids only at saddles with a narrow gap. \"HSE06, relaxed\" is no single point, but has each structure converged again in HSE06. At each charge DFT relaxed starting structures about the site, and for a full shell that stayed there a learned potential proposed more. The lowest form at the site was taken, which needn't be the lowest in the cell. Where hops were searched, it then settled, step by step, into any lower minimum that it reaches with its electrons kept, either over less than 0.2 eV or, if that minimum is no hop away, by a way no higher than its lowest hop. Values are for the settled form unless they say otherwise. H was searched throughout one sphere, of radius 3.5 Å about an O, so its forms lie at different places. At +1 it's a hydroxyl. At −1 it was searched as H⁻ on metal, and separately as a hydroxyl beside two electrons that metals trap within 4.2 Å of the H, and a level takes the lower of those in each method unless it says otherwise. That second search mostly began by drawing two metals together as the O between them made way. It had no learned potential, hops or settling, so how fast its form arises is unknown, and charge 0 wasn't started from it. A formation energy has the Fermi level at the conduction edge, counts O from ½O₂ and H from ½H₂ at rest, and has Kumagai and Oba's correction for a charge's images. A level (q/q′) is the Fermi level at which those charges tie. Levels are counted from the same method's conduction edge in the perfect cell, with its atoms at rest, so a negative one is in the gap and a positive one in the band. That edge is at Γ, from a 2×2×2 mesh. Electrons that spread over more than a quarter of the atoms are the band's, and give no value. Atoms' shares and charges, lengths and harmonic wavenumbers are r²SCAN's. A free energy adds the ideal gas and three modes for each atom that comes or goes, and no other change in the film's vibrations or edges. To see whether the glass itself had relaxed, each full shell's form was undone, with any missing O put back in the best of up to 25 holes. A form one hop away wasn't, and may include such a gain. It's the end of one of the lowest few hops, and others may end lower. In, Ga and Zn count as bonded to O within 2.65, 2.35 and 2.5 Å, and to H within 2.45, 2.2 and 2.25. A bond to O is broken or made if it passes that by 0.15 Å on both sides. Coordinates are in Å from the O, the vacant site, the H or the middle of two H.", "film's_making": "The film is modelled by 8 cubic, periodic and stoichiometric cells of 168 atoms, with no surface and no hydrogen of their own. A learned potential cooled each from a melt, at 10 K/ps from 1,900 to 700 K, in a swollen box that it then released, which left it less dense, with wider voids. r²SCAN relaxed the cells to zero pressure, though a cube keeps a shear stress of about 1 GPa, and aged them: it put a vacancy (neutral, and +2) or a proton at each O, or a hydride beside each metal atom, relaxed, undid that and relaxed again, and kept any form that was over 0.04 eV lower with no O–O or metal–metal bond. A wider search can still find lower ones. A sputtered or ALD film isn't made so, and its structure may differ.", "known_errors": "At 34 sites r²SCAN's search was repeated with twice the effort and another seed. Of their 60 forms, 49 kept their energy within 0.05 eV. Seven came out lower, by up to 0.4 eV (about 30% of r²SCAN's gap), and four higher, by up to 0.75. Forms in five compositions were relaxed again in cells eight times as large, in r²SCAN at the lower cutoff and with no new search. Some bare vacancies then gave their electrons to the band, and fell by 0.4 to 1.5 eV (30% of r²SCAN's gap or more), so the small cell can hold forms that a film wouldn't. They were all three neutral ones whose filled level lay within 0.3 eV of the conduction edge, three of 13 from there to 0.7, and seven of nine at +1 within 0.6, but none of 13 deeper forms. With electrons kept at the defect, 39 levels moved by 0.05 eV (root mean square; 4% of that gap), and 81 formation energies by 0.06, but 20 others, in which more than five atoms move over 0.5 Å, by 0.18 (15%). At the same structures, 16 r²SCAN levels differed in VASP by 0.04 eV, and 40 formation energies by 0.07 (root mean squares; 3 and 5% of the gap). From each method's conduction edge, 29 levels lay on average 0.57 eV higher in r²SCAN than in the RPA with G₀W₀'s edge, and 0.40 higher in HSE06 (19 and 14% of G₀W₀'s gap). DD-PBE0's and HISS's differed from the RPA's by 2 and 5% of it (root mean squares), though their gaps are 17% wider. Those tests were made before the hydroxyl was searched at −1. With about twice the starts its energy stayed within 0.05 eV at 17 of 24 sites, fell at six, by up to 0.3 eV (about 25% of r²SCAN's gap), and rose at one, by 0.4. A site then also starts from the whole cell's other minima, which lowered about one in eight, by a median of 0.3 eV and up to 1.2. Others may be missed by as much. In cells eight times as large, 20 forms with two electrons trapped beside one H were relaxed again too. Five of the nine whose filled level lay over r²SCAN's conduction edge or within 0.3 eV of it gave them to the band, but none of 11 deeper ones. With their electrons kept, their levels moved by 0.05 eV (root mean square; 3% of r²SCAN's gap). With the hydroxyl, 13 r²SCAN levels differed in VASP by 0.02 eV (2% of the gap), and 11 lay on average 0.57 eV over the RPA's, HSE06's 0.36 over, DD-PBE0's 0.04 under and HISS's 0.06 over (19, 12, 1 and 2% of G₀W₀'s gap). The correction for images puts its whole charge at the H, which by a model of two point charges lowers its level by about 0.02 eV.", "lab_check": "We found no measured thermodynamic level or formation energy of this defect in an amorphous film, so those and their trends with composition are unchecked. r²SCAN and HSE06 make H a shallow donor in crystalline ZnO, In₂O₃ and β-Ga₂O₃, as H or muonium is observed to be, while DD-PBE0 and HISS put its (+1/−1) level 0.3 eV under β-Ga₂O₃'s conduction edge. In dense amorphous InGaZnO₄ each method makes the lowest H⁺ stabler than the lowest H⁻ up to the conduction edge, in all eight cells, and in HSE06 no neutral atom was stable at any of 58 sites, as measured carriers and muons imply. A hydroxyl beside two trapped electrons, which was searched after that check, is stabler than the cell's lowest H⁺ at the edge in one of them in DD-PBE0 and HISS, and in none in r²SCAN or HSE06. With no bar set, H⁻'s filled level there (at the 50 or so sites where it stood out from the valence band) was on average 27% shallower in HSE06 than a measured state that grows with H but may be OH's, and 3 to 6% deeper in HISS and DD-PBE0. Five of hydrogen's harmonic wavenumbers in crystalline ZnO and In₂O₃ were 5.3% from measured ones in r²SCAN (root mean square, with the stretches' anharmonicity taken out), which just misses our bar of 5%. HSE06's gap of amorphous InGaZnO₄ is 21% under measured ones, and DD-PBE0's and HISS's are 8 to 9% over.", "cell": {"atoms": "In24 Ga24 Zn24 O96", "side_Å": 13.47, "film's_density_g/cm³": 5.24}, "site": "cell 3, site 140, an O that was chosen at random, apart from its cell's others", "cell's_gap_eV": {"r²SCAN": 1.25, "HSE06": 2.36, "DD-PBE0": 3.6, "HISS": 3.22, "HSE06, relaxed": 2.39}, "calculated_static_permittivity_in_the_correction": 10.0, "charges": [{"charge": "+1", "starting_structures": "43, of which 7 went to another place or bonding", "hydrogen_is": "a hydroxyl", "hydrogen": [{"nearest_O_Å": 0.972, "next_O_Å": 2.15, "between_those_O_Å": 3.04, "nearest_O's_metals": "Zn at 1.90 Å (4 O), In at 2.14 Å (5 O)", "Bader_charge_e": 0.62}], "from_the_chosen_site_Å": 3.52, "film's_change": {"furthest_move": "Zn by 2.24 Å", "move_over_0.5_Å": "1 Zn, 1 In and 2 O", "bonds_broken": "2 Zn–O", "bonds_made": "2 Zn–O"}, "atoms_within_3.5_Å_xyz": "H 0.00 0.00 0.00; O 0.57 -0.29 -0.73; O -1.26 1.45 0.95; Zn 0.70 -2.16 -1.10; In 1.61 1.35 -1.62; O 1.33 0.63 2.45; O -0.67 -2.10 1.83; Zn -0.21 1.66 2.51; Zn -2.76 0.37 1.32; O 2.05 2.52 -0.01; Ga -1.90 -2.78 0.56; O -3.11 -1.43 0.41", "H's_wavenumbers_cm⁻¹": [3623, 1016, 520], "formation_energy_eV": {"r²SCAN": -0.93, "HSE06": -0.77, "DD-PBE0": -0.29, "HISS": -0.5, "HSE06, relaxed": -0.71}, "of_which_the_images'_correction_in_r²SCAN_eV": 0.13}, {"charge": "0", "searched_without": "any start from the hydroxyl beside trapped electrons, which with one electron may be a form too, and the lowest", "starting_structures": "2, of which 1 trapped their charge elsewhere in the film and 1 gave electrons to the conduction band", "no_form": "r²SCAN found none here, and the hybrids weren't tried."}, {"charge": "−1", "searched_as": "H⁻ on metal", "starting_structures": "45, of which 12 went to another place or bonding and 1 gave electrons to the conduction band", "hydrogen_is": "H on metal", "hydrogen": [{"nearest_O_Å": 2.877, "its_metals": "Zn at 1.73 Å (3 O), Zn at 1.78 Å (3 O)", "Bader_charge_e": -0.45}], "from_the_chosen_site_Å": 3.04, "film's_change": {"furthest_move": "Zn by 0.86 Å", "move_over_0.5_Å": "2 Zn and 1 O", "bonds_broken": "1 In–O", "bonds_made": "1 In–O and 1 Zn–O"}, "atoms_within_3.5_Å_xyz": "H 0.00 0.00 0.00; Zn -0.63 1.16 -1.12; Zn 1.20 -1.22 0.50; O 0.88 -2.60 -0.86; O 2.80 -0.15 0.82; O 1.76 1.71 -1.60; O -2.63 0.95 -1.11; O 0.55 -0.51 2.95; O -0.29 0.58 -2.98; O -0.53 3.13 -1.17; Zn 2.30 0.54 2.55", "H's_wavenumbers_cm⁻¹": [1342, 726, 618], "highest_filled_Kohn–Sham_level_with_over_8%_on_H,_where_near_or_over_the_valence_edge_eV": {"r²SCAN": -1.06, "HSE06": -2.07, "DD-PBE0": -3.28, "HISS": -2.82, "HSE06, relaxed": -2.14}, "formation_energy_eV": {"r²SCAN": 0.96, "HSE06": 0.7, "DD-PBE0": 0.21, "HISS": 0.46, "HSE06, relaxed": 0.66}, "of_which_the_images'_correction_in_r²SCAN_eV": 0.13, "to_add_for_a_free_energy_eV": {"for its H, against 0.05 bar of H₂": {"100 °C": 0.28}}}, {"charge": "−1", "searched_as": "a hydroxyl beside two trapped electrons", "starting_structures": "90, of which 24 gave electrons to the conduction band, 18 went to another place or bonding and 5 trapped their charge elsewhere in the film", "hydrogen_is": "a hydroxyl", "hydrogen": [{"nearest_O_Å": 0.963, "next_O_Å": 2.64, "between_those_O_Å": 3.48, "nearest_O's_metals": "Zn at 1.95 Å (4 O), In at 2.19 Å (6 O)", "Bader_charge_e": 0.56}], "trapped_electrons": {"in_a_bond_whose_level_is_mixed_with_r²SCAN's_highest_valence_state,_or_lies_under_it": "Ga with 3 O (and gains 0.55 e), Ga with 3 O (and gains 0.69 e)", "closest_of_those_metals": "Ga–Ga at 2.42 Å, against 3.03 in the perfect film"}, "from_the_chosen_site_Å": 2.76, "film's_change": {"furthest_move": "O by 2.56 Å", "move_over_0.5_Å": "5 O, 2 In and 1 Zn", "bonds_broken": "2 Ga–O and 1 Zn–O", "bonds_made": "2 In–O and 2 Zn–O"}, "atoms_within_3.5_Å_xyz": "H 0.00 0.00 0.00; O -0.29 -0.74 0.55; Zn -1.05 -2.20 -0.50; O 1.27 2.31 -0.05; Ga 2.48 0.96 0.45; In 0.53 -1.22 2.53; O 2.18 0.01 2.00; O 2.84 0.14 -1.12; O -0.47 -2.04 -2.31; Ga 0.22 3.07 1.26", "H's_wavenumbers_cm⁻¹": [3782, 881, 440], "trapped_electrons'_Kohn–Sham_level_eV": {"HSE06": -1.85, "DD-PBE0": -3.0, "HISS": -2.51, "HSE06, relaxed": -1.87}, "formation_energy_eV": {"r²SCAN": 0.48, "HSE06": 0.46, "DD-PBE0": 0.05, "HISS": 0.39, "HSE06, relaxed": 0.43}, "of_which_the_images'_correction_in_r²SCAN_eV": 0.1, "relaxed_at_+1,_in_r²SCAN_at_the_lower_cutoff": {"over_the_form_given_at_+1_eV": 1.79, "film's_furthest_atom_from_its_first_place_Å": 2.35}}], "level_(+1/−1)_from_the_conduction_edge_eV": {"r²SCAN": 0.7, "HSE06": 0.62, "DD-PBE0": 0.17, "HISS": 0.45, "HSE06, relaxed": 0.57}, "that_level_with_each_form_at_−1_eV": {"searched as H⁻ on metal": {"r²SCAN": 0.94, "HSE06": 0.74, "DD-PBE0": 0.25, "HISS": 0.48, "HSE06, relaxed": 0.69}, "searched as a hydroxyl beside two trapped electrons": {"r²SCAN": 0.7, "HSE06": 0.62, "DD-PBE0": 0.17, "HISS": 0.45, "HSE06, relaxed": 0.57}}, "stable_charge_at_the_conduction_edge,_before_any_hop": {"r²SCAN": "+1", "HSE06": "+1", "DD-PBE0": "+1", "HISS": "+1", "HSE06, relaxed": "+1"}, "those_methods_agree_on_it": true, "notes": ["At charge +1, it settled outside the places or the bonding that were searched, and the values are for where it went.", "At charge +1, the film doesn't go back once the defect is undone, but in r²SCAN stays 0.57 eV over where it began.", "In the first form at −1, the film doesn't go back once the defect is undone, but in r²SCAN stays 0.05 eV over where it began.", "In the second form at −1, the film doesn't go back once the defect is undone, but in r²SCAN stays 1.97 eV over where it began."], "note_on_the_runs": "A run of rough relaxations has up to four, with the time of all and the steps of the longest.", "run_times": ["rough r²SCAN relaxations of a search, in our DFT code, 28 runs (168 to 169 atoms): 78 to 768 s each on 8 vCPUs (AMD EPYC, Intel Xeon).", "relaxations with a learned potential, and not DFT, 2 runs (169 atoms): 5 to 6 s each on one shared H100.", "r²SCAN relaxation and single point, in our DFT code, 7 runs (168 to 169 atoms): 237 to 703 s each on 8 vCPUs (AMD EPYC, Intel Xeon).", "single points in HSE06, DD-PBE0, HISS, with the search for lower states, in our DFT code, 2 runs (169 atoms): 43 to 45 s each on one H100.", "HSE06 relaxation and single point, in our DFT code, 2 runs (169 atoms): 29 s each on one H100.", "r²SCAN force constants by finite differences, in our DFT code, 3 runs (169 atoms): 274 to 797 s each on 8 vCPUs (AMD EPYC, Intel Xeon).", "rough r²SCAN relaxations of a search, in our DFT code, 26 runs (168 to 169 atoms): 205 to 2,150 s each on 4 vCPUs (AMD EPYC, Intel Xeon).", "single points in HSE06, DD-PBE0, HISS, with the search for lower states, in our DFT code, 2 runs (168 to 169 atoms): 42 to 60 s each on one H200.", "HSE06 relaxation and single point, in our DFT code, 2 runs (168 to 169 atoms): 24 to 28 s each on one H200.", "the molecule H₂ in each method, in our DFT code (2 atoms): 47 s on one H200.", "single points in r²SCAN, HSE06, DD-PBE0, HISS, with the search for lower states, in our DFT code (168 atoms): 137 s on one H200.", "single points in HSE06, with the search for lower states, in our DFT code (168 atoms): 43 s on one H200."]}